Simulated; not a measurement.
{"formula": "Rb2Pb2Ge2O7", "space_group": "P-3m1", "property": "spin–orbit splittings at the band edges", "method": {"name": "r²SCAN with spin–orbit coupling", "program": "dft", "known_error": "In our tests on 11 semiconductors with no atom heavier than tellurium, r²SCAN's split-off energies were typically 5% under the measured ones (in Carrier and Wei, arXiv:cond-mat/0403409), while its gaps are usually too narrow, and its spin splittings have had only one test against measurement (Sakano et al., arXiv:1205.3005)."}, "notes": ["The bands, and so the gap, were made self-consistent with spin–orbit coupling, with no atom moved.", "The crystal has an inversion, which with time reversal keeps every level twofold, so no band's spins are split.", "Coordinates of k are in the reciprocal axes of the conventional cell.", "The remaining notes are on the crystal's structure and ground state.", "The gap in r²SCAN is typically 20 to 30% too narrow, by our tests."], "values": {"r²SCAN_gap_without_the_coupling_eV": 3.67, "r²SCAN_gap_with_the_coupling_eV": 3.59, "valence_top_at": "near k = (0.17, 0.15, 0)", "conduction_bottom_at": "K", "valence_spin_splitting_meV": 0, "valence_spin_splitting_coefficient_α_eV_Å": 0, "conduction_spin_splitting_meV": 0, "conduction_spin_splitting_coefficient_α_eV_Å": 0}, "structure": {"cell": {"a": 5.859, "c": 8.13}, "sites": [["Rb", "2d", "1/3", "2/3", 0.4134], ["Pb", "2d", "1/3", "2/3", 0.8822], ["Ge", "2c", 0, 0, 0.2188], ["O", "1a", 0, 0, 0], ["O", "6i", 0.1634, 0.8366, 0.7143]], "relaxed_in": "r²SCAN", "starting_structure": "a calculated one, made by putting other elements into a structure from the Materials Project or the Crystallography Open Database and relaxing it with the learned potential PET-OMat"}, "ground_state": {"method": "r²SCAN", "program": "dft", "energy_above_hull_meV_per_atom": 0, "magnetic_order": "none"}, "notes_on_the_results": {"notes": ["Without the coupling, neither edge is a threefold level that lies clear of the other bands, so no split-off energy is given."]}, "run_times": {"this_property": ["r²SCAN+SOC single point with band energies (13 atoms, 48 k-points, with a search for the band edges over many further k-points): 18 s on 16 vCPUs (Intel Xeon)."]}}